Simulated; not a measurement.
{"formula": "Sc4N2Se3", "space_group": "C2/m", "property": "electronic permittivity and Born charges", "method": {"name": "HSE06 perturbation theory, with the ions held, on the structure from r²SCAN", "program": "dft", "known_error": "In our tests of HSE06 on 19 crystals without moments, the electronic permittivity was typically 2% from the measured one, and at worst 35% too low."}, "notes": ["The indices and the reflectance, at normal incidence, hold well below the gap and above the vibrations, and the polarisability is by Clausius and Mossotti's relation. A single permittivity is a mean over directions, and the single index and the reflectance follow from the mean electronic permittivity. The principal indices are listed lowest first, and the birefringence is their spread.", "Tensors have x along a and y in the plane of a and b, and a Born tensor is that of the atom at its site's listed position, with a row for each direction of the field. An element's sites are numbered in the structure's order.", "The structure's stability wasn't tested in HSE06.", "The remaining notes are on the crystal's structure and ground state.", "The gap in r²SCAN is typically 20 to 30% too narrow, by our tests."], "values": {"electronic_permittivity": 7.01, "refractive_index": 2.65, "principal_refractive_indices": [2.582, 2.661, 2.699], "birefringence": 0.117, "reflectance_below_the_gap": 0.204, "electronic_polarisability_Å3_per_formula_unit": 27.3, "electronic_permittivity_tensor": [[7.08, 0, -0.01], [0, 7.29, 0], [-0.01, 0, 6.67]], "born_charges_e": [{"site": "Sc1", "mean": 3.85, "tensor": [[2.92, 0, -0.41], [0, 4.13, 0], [-0.4, 0, 4.5]]}, {"site": "Sc2", "mean": 3.68, "tensor": [[4.4, 0, 0.58], [0, 3.57, 0], [0.62, 0, 3.08]]}, {"site": "N", "mean": -3.84, "tensor": [[-3.21, 0, -0.91], [0, -3.48, 0], [-0.86, 0, -4.83]]}, {"site": "Se1", "mean": -2.48, "tensor": [[-2.44, 0, 0.7], [0, -2.54, 0], [0.57, 0, -2.47]]}, {"site": "Se2", "mean": -2.45, "tensor": [[-2.89, 0, 0.39], [0, -2.95, 0], [0.35, 0, -1.52]]}]}, "structure": {"cell": {"a": 12.526, "b": 3.687, "c": 9.537, "beta": 128.78}, "sites": [["Sc", "4i", 0.236, 0, 0.3588], ["Sc", "4i", 0.4454, 0, 0.1599], ["N", "4i", 0.3553, 0, 0.6334], ["Se", "2a", 0, 0, 0], ["Se", "4i", 0.1687, 0, 0.7712]], "relaxed_in": "r²SCAN", "starting_structure": "a guess, made by putting other elements into another crystal's structure, and relaxing or resizing it with learned potentials"}, "ground_state": {"method": "r²SCAN", "program": "dft", "energy_above_hull_meV_per_atom": 75, "magnetic_order": "none"}, "run_times": {"this_property": ["HSE06 single point (9 atoms, 30 k-points): 24 s on 16 vCPUs (Intel Xeon).", "HSE06 DFPT permittivity and Born charges with their ground state (9 atoms, 30 k-points, further k-points of its own for the field's response): 2.3 min on 16 vCPUs (AMD EPYC).", "Together these used 43 vCPU-minutes."]}}